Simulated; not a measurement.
{"formula": "BaRhSbO6", "space_group": "P312", "property": "Mössbauer parameters", "of": {"nucleus": "121Sb"}, "method": {"name": "r²SCAN", "program": "dft", "known_error": "In our tests its isomer shifts missed 16 measured ones by 0.5 mm/s on average, and its quadrupole couplings missed 83 measured ones of various elements, three of them Sb's, by 10% in the median."}, "notes": ["The parameters are for atoms at rest. Velocities are for the γ ray of 37.13 keV. The coupling is eQVzz, for the ground level's tabulated quadrupole moment Q of −543 mb (Stone, IAEA, INDC(NDS)-0833, 2021).", "The hyperfine field rests on the calculated magnetic order, leaves out its orbital and dipolar parts, and isn't given as a value. At Sb in Pd₂MnSb it was 15% too large (Phys. Rev. C 13, OSTI 7362589).", "The isomer shift is against InSb, from the density at the nucleus by a straight line that is fitted to the measured shifts of 16 sites. In our tests that line put InSb itself at +0.47 mm/s, and not at zero. How well it ranks similar crystals hasn't been tested.", "Spin–orbit coupling is left out, which can move the gradients at and beside Sb. In our tests it moved some heavy elements' by next to nothing, and Bi's in Bi₂Se₃ by over half.", "The gradients are those of the magnetic state, whose order, uneven filling of the orbitals or slight distortion can give a site a gradient or an asymmetry that the structure's symmetry forbids.", "The remaining notes are on the crystal's structure and ground state.", "The magnetic orders were compared without spin–orbit coupling, which is strong on Rh, and can change which is lowest.", "r²SCAN can choose the wrong magnetic order, or give one to a crystal that really has none."], "caution": "The crystal's structure or ground state is in some doubt; see the notes after the results.", "structure": {"cell": {"a": 5.269, "c": 5.772}, "sites": [["Ba", "1a", 0, 0, 0], ["Rh", "1d", "1/3", "2/3", 0.5], ["Sb", "1f", "2/3", "1/3", 0.5], ["O", "6l", 0.0051, 0.3908, 0.3065]], "relaxed_in": "r²SCAN", "starting_structure": "a calculated one from the Alexandria database"}, "values": {"sites": {"Sb": {"isomer_shift_mm_per_s": 6.96, "quadrupole_coupling_mm_per_s": -1.85, "Vzz_1e21_V_per_m2": 4.22, "asymmetry": 0, "Vzz_axis": "along c", "contact_hyperfine_field_T": null}}}, "ground_state": {"method": "r²SCAN", "program": "dft", "energy_above_hull_meV_per_atom": 50, "magnetic_order": "antiferromagnetic"}, "notes_on_the_results": {"notes": ["At Sb the calculation gives a contact hyperfine field of size 9.5 T.", "By Löwdin's projections, Sb's valence shell holds 1.03 s and 1.76 p electrons, of which the p orbital along the axis of Vzz holds 0.57 electrons, and the two across it 0.59 each on average. These counts move charge from anions to cations, so they compare only between sites with like neighbours, and to about 0.03 electron. In our tests an imbalance of under 0.2 electron followed the gradient poorly. In a few test crystals an s electron was worth about −19 mm/s of shift, and a p electron +1.", "The remaining notes are on the crystal's structure and ground state.", "Without a U, the gap in r²SCAN of a compound with moments on an open d shell can be several times too narrow."]}, "run_times": {"this_property": ["r²SCAN single point with electric field gradients (18 atoms, 196 k-points, spin-polarised): 17 s on 16 vCPUs (AMD EPYC).", "r²SCAN single point (18 atoms, 196 k-points, spin-polarised): 21 s on 16 vCPUs (AMD EPYC).", "Together these used 10 vCPU-minutes."]}}